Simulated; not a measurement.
{"formula": "SrNiZrS3", "space_group": "Cmcm", "property": "optical response and colour of a metal", "method": {"name": "r²SCAN", "program": "dft", "known_error": "In our tests on 21 metals, its reflectance near 633 nm missed the measured one by 4 percentage points in the median, but by 19 to 28 in copper, TiN and AuAl₂, and in an earlier test by 38 in VN."}, "notes": ["The spectrum is that of independent particles, without local fields or spin–orbit coupling. The free electrons' damping isn't calculated, but taken as 0.1 eV. The transitions between bands are smeared by 0.1 eV, and their lifetimes, which would smooth peaks and dips, are left out.", "A reflectance is a flat surface's at normal incidence, and the colour is that of its mirror reflection in daylight. They and ε are means over polarisations. The film is free-standing and has that mean ε, and the sunlight is AM1.5G. The sphere is far smaller than the wavelength, and a value for a range is a mean over photon energy. The dip is the lowest clear local minimum from 390 to 750 nm, and its place is only rough."], "caution": "Some of these results are doubtful; see the notes after them.", "structure": {"cell": {"a": 3.74, "b": 12.988, "c": 9.588}, "sites": [["Sr", "4c", 0, 0.2553, 0.25], ["Ni", "4c", 0, 0.5284, 0.25], ["Zr", "4a", 0, 0, 0], ["S", "4c", 0, 0.929, 0.25], ["S", "8f", 0, 0.3663, 0.5623]], "relaxed_in": "r²SCAN", "starting_structure": "a calculated one from the Alexandria database"}, "values": {"unscreened_plasma_energy_of_free_electrons_eV": null, "polarisation_of_plasmon_and_onset": "none, as they are those of the mean ε", "lowest_plasmon_eV": null, "interband_onset_eV": null, "reflectance_percent": {"450 nm": 34, "550 nm": 35, "633 nm": 38, "650 nm": 38}, "permittivity_at_633_nm": {"ε1": 7.8, "ε2": 11}, "dip_in_reflectance": {"wavelength_nm": 390, "reflectance_percent": 23}, "interband_ε2": {"0.5 eV": 4.8, "0.75 eV": 4.6, "1 eV": 4.9, "1.25 eV": 4.7, "1.5 eV": 9.0, "2 eV": 12, "3 eV": 4.6, "5 eV": 6.0}, "colour_CIELAB": {"L*": 67, "a*": 2, "b*": 4, "C*": 4}, "sunlight_absorbed_by_an_opaque_piece_percent": 64, "daylight_through_a_10_nm_film_percent": 40, "width_of_hyperbolic_range_eV": 0.0, "absorption_of_a_small_sphere_in_water_um2_per_um3": {"400 to 700 nm": 15, "700 to 1350 nm": 2.8}, "mean_interband_ε2_from_800_to_2500_nm": 5.2}, "ground_state": {"method": "r²SCAN", "program": "dft", "energy_above_hull_meV_per_atom": 4, "magnetic_order": "none"}, "notes_on_the_results": {"notes": ["In this method it is a semimetal, whose few free carriers depend on how the Fermi level is smeared. Their plasma energy comes out about 0.4 eV (0.6 along a, 0.2 along b and 0.5 along c), which is too rough to count as a value, and the plasmon gets none either.", "Up to 8 eV, the mean ε₂ of the transitions between bands has local peaks of 14 at 1.7 eV, 6.8 at 3.4 eV and 8.1 at 6.2 eV. It is already over 1 at 0.3 eV, the lowest energy that is looked at, so no onset is given.", "At 633 nm, by axis, ε is 5.5 + 12i along a, 9.1 + 4.1i along b and 8.7 + 18i along c. Depending on the polarisation, it reflects 40% along a, 28% along b and 47% along c, a contrast of 19 points.", "Between 0.5 and 5 eV, a small sphere of it in water absorbs with its most prominent peak at 2.99 eV, where its cross-section for each volume is 27 μm² per μm³ and ε is −1.0 + 4.0i for the polarisation that absorbs most. The sphere's plasmon needs ε₁ near −3.5 and a small ε₂.", "From 2.22 eV to 3.06 eV, ε₁ is negative for one polarisation and positive for another, and that is the widest of several such stretches. But to count as hyperbolic it has to be larger in size than ε₂ in both, and no such range is 0.05 eV wide. Within that stretch it comes nearest at 2.68 eV, where ε is 5.6 + 6.0i along a, 7.3 + 1.4i along b and −4.7 + 7.2i along c.", "The remaining notes are on the crystal's structure and ground state.", "The ground state's bands, in r²SCAN, touch or overlap only slightly, and that functional can close a real gap."]}, "run_times": {"this_property": ["r²SCAN single point with independent-particle optics (12 atoms, 288 k-points, 144-point k-mesh for the optics, 156 bands, k·p interpolation between the k-points): 2.3 min on 4 vCPUs (AMD EPYC)."]}}